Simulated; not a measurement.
{"formula": "Mo4ZnGaC2", "space_group": "P-6m2", "property": "electric field gradients and quadrupole couplings", "method": {"name": "r²SCAN", "program": "dft", "known_error": "In our tests on 74 crystals, 83 quadrupole couplings of various elements lay typically 10% from the measured ones, and within 25% four times in five, though small ones can be far off."}, "notes": ["The gradients are for atoms at rest. Vzz is the tensor's principal value of largest size. A coupling is the size of eQVzz/h, for the isotope's tabulated quadrupole moment Q (Stone, IAEA, INDC(NDS)-0833, 2021). A site's number counts its element's sites in the structure's order."], "caution": "Some of these results are doubtful; see the notes after them.", "structure": {"cell": {"a": 3.041, "c": 13.181}, "sites": [["Mo", "2g", 0, 0, 0.341], ["Mo", "2h", "1/3", "2/3", 0.1637], ["Zn", "1a", 0, 0, 0], ["Ga", "1d", "1/3", "2/3", 0.5], ["C", "2i", "2/3", "1/3", 0.2507]], "relaxed_in": "r²SCAN", "starting_structure": "a calculated one from the Open Quantum Materials Database"}, "values": {"sites": {"Mo1": {"Vzz_1e21_V_per_m2": 1.29, "asymmetry": 0.0, "isotope": "95Mo", "quadrupole_coupling_size_MHz": 0.684, "highest_NQR_line_MHz": 0.205}, "Mo2": {"Vzz_1e21_V_per_m2": 2.14, "asymmetry": 0.0, "isotope": "95Mo", "quadrupole_coupling_size_MHz": 1.14, "highest_NQR_line_MHz": 0.341}, "Zn": {"Vzz_1e21_V_per_m2": -5.8, "asymmetry": 0.0, "isotope": "67Zn", "quadrupole_coupling_size_MHz": 17.1, "highest_NQR_line_MHz": 5.13}, "Ga": {"Vzz_1e21_V_per_m2": -12.3, "asymmetry": 0.0, "Vzz_axis": "along c", "isotope": "69Ga", "quadrupole_coupling_size_MHz": 50.7, "highest_NQR_line_MHz": 25.4}, "C": {"Vzz_1e21_V_per_m2": 0.02}}}, "ground_state": {"method": "r²SCAN", "program": "dft", "energy_above_hull_meV_per_atom": 90, "magnetic_order": "none"}, "notes_on_the_results": {"notes": ["By Löwdin's projections, Ga's p orbital along the axis of Vzz holds 0.95 electrons, and the two across it 0.64 each on average. These counts move charge from anions to cations, so they compare only between sites with like neighbours, and to about 0.03 electron. In our tests such counts followed large changes of a gradient, but not always those of about 10%.", "At Mo1, Mo2, Zn and C, a coarser mesh of k-points may change the gradient by up to a quarter, or by 0.04 × 10²¹ V/m² where it is small.", "At C the asymmetry comes out as 0.00. Only Vzz is given as a value, and it shows only that the gradient is near zero, since in a metal so small a one may be mostly the k-mesh's noise."]}, "run_times": {"this_property": ["r²SCAN single point with electric field gradients (8 atoms, 5,103 k-points): 23 s on 16 vCPUs (AMD EPYC).", "r²SCAN single point with electric field gradients (8 atoms, 2,205 k-points): 33 s on 4 vCPUs (AMD EPYC).", "r²SCAN single point (8 atoms, 1,024 k-points): 27 s on 4 vCPUs (AMD EPYC).", "Together these used 10 vCPU-minutes."]}}